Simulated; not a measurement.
{"formula": "InGaTe3", "space_group": "Cc", "property": "electric field gradients and quadrupole couplings", "method": {"name": "r²SCAN+rVV10", "program": "dft", "known_error": "In our tests on 74 crystals, 83 quadrupole couplings of various elements lay typically 10% from the measured ones, and within 25% four times in five, though small ones can be far off."}, "notes": ["The gradients are for atoms at rest. Vzz is the tensor's principal value of largest size. A coupling is the size of eQVzz/h, for the isotope's tabulated quadrupole moment Q (Stone, IAEA, INDC(NDS)-0833, 2021). A site's number counts its element's sites in the structure's order.", "Spin–orbit coupling is left out, which can move the gradients at and beside In and Te. In our tests it moved some heavy elements' by next to nothing, and Bi's in Bi₂Se₃ by over half.", "The remaining notes are on the crystal's structure and ground state.", "Without spin–orbit coupling, a narrow gap in r²SCAN+rVV10 of a compound of Sb, Te, Hg or Tl can be too wide as well as too narrow.", "With spin–orbit coupling a gap in r²SCAN+rVV10 is usually too narrow, so it needn't be nearer the real one than the gap without."], "structure": {"cell": {"a": 7.439, "b": 12.891, "c": 7.454, "beta": 110.14}, "sites": [["In", "4a", 0, 0.0895, 0], ["Ga", "4a", 0.0264, 0.2515, 0.5003], ["Te", "4a", 0.1097, 0.4162, 0.3521], ["Te", "4a", 0.1444, 0.2715, 0.8813], ["Te", "4a", 0.18, 0.085, 0.4014]], "relaxed_in": "r²SCAN+rVV10", "starting_structure": "a calculated one, made by putting other elements into a structure from the Materials Project or the Crystallography Open Database and relaxing it with the learned potential PET-OMat"}, "values": {"sites": {"In": {"Vzz_1e21_V_per_m2": -7.51, "asymmetry": 0.32, "isotope": "115In", "quadrupole_coupling_size_MHz": 140, "highest_NQR_line_MHz": 23.2}, "Ga": {"Vzz_1e21_V_per_m2": -3.98, "asymmetry": 0.34, "Vzz_axis": "towards a neighbouring Te", "isotope": "69Ga", "quadrupole_coupling_size_MHz": 16.5, "highest_NQR_line_MHz": 8.39}, "Te1": {"Vzz_1e21_V_per_m2": -50.4, "asymmetry": 0.4}, "Te2": {"Vzz_1e21_V_per_m2": -26.2, "asymmetry": 0.2}, "Te3": {"Vzz_1e21_V_per_m2": -21.9, "asymmetry": 0.18}}}, "ground_state": {"method": "r²SCAN+rVV10", "program": "dft", "energy_above_hull_meV_per_atom": 3, "magnetic_order": "none"}, "notes_on_the_results": {"notes": ["By Löwdin's projections, Ga's p orbital along the axis of Vzz holds 0.66 electrons, and the two across it 0.62 each on average. These counts move charge from anions to cations, so they compare only between sites with like neighbours, and to about 0.03 electron. In our tests an imbalance of under 0.2 electron followed the gradient poorly."]}, "run_times": {"this_property": ["r²SCAN+rVV10 single point with electric field gradients (10 atoms, 5×5×5 k-mesh): 14 s on 16 vCPUs (AMD EPYC).", "r²SCAN+rVV10 single point (10 atoms, 5×5×5 k-mesh): 17 s on 16 vCPUs (AMD EPYC).", "Together these used 8.3 vCPU-minutes."]}}